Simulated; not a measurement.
{"fragment": "Ni(iPr-dad)2", "formula": "NiC16H32N4", "covered_by": "iPr-dad*, 1 in the cell, or 0.6 a nm²", "abbreviations": {"iPr-dad": "1,4-diisopropyl-1,4-diazabutadiene, C8H16N2"}, "face": "NiSi(111)", "about": "Part of a network of reactions for the thermal atomic layer deposition of NiSi on itself. The slab was cut from the crystal at rev-vdW-DF2's lattice (a = 5.156, b = 3.364, c = 5.600 Å), and is 8.2 Å thick, with its lowest 57% of atoms held and Ni and Si outermost. In rev-vdW-DF2 it had the lowest surface energy, by only 1 to 3%, of 39 endings of 9 low-index faces that aren't polar, each in its smallest cell, at chemical potentials midway between those of the film's equilibria with its two neighbouring solids. In rev-vdW-DF2's tests of this slab with Cl, CO and an adatom, a finer k-mesh than the energies' moved an energy of adsorption by up to 0.01 eV (0.8%), a wider cell (where the site was the same) by 0.009 eV (0.7%), and more held layers by 0.03 eV (2.3%), where the percentages are of those energies' mean size.", "method": "Plane-wave PAW DFT in our DFT code. rev-vdW-DF2 made the structures and vibrations, from starts that learned potentials proposed, and r²SCAN+rVV10, optB88-vdW and RPBE are single points on those structures. optB88-vdW is close kin to rev-vdW-DF2, so their agreement shows little. RPBE has no dispersion, so it binds large fragments too weakly, to the slab and to each other. A star marks what is adsorbed. Energies are electronic, with no zero-point energy unless they say so. PET-MAD ran with D3 dispersion. The slab is Ni56Si64, with its lowest 68 atoms held, in a cell of 1.54 nm² by 32.5 Å, with a dipole correction. Its k-mesh is 2×2 shifted for structures and 3×3 shifted for energies, which are extrapolated from a Gaussian smearing of 0.2 eV. Each energy had a search for lower electronic states. rev-vdW-DF2's also tested for a magnet, and the other methods have spin only where it found one. In a bond or a structure the slab's atoms are marked (s) and the layer's (l), and z is from the slab's highest atom under the layer alone. Atoms count as bonded within 1.22 times the sum of their covalent radii plus 0.1 Å, and hollows of different stacking aren't told apart. Wavenumbers are with the slab held still, so by the reduced mass the stretch of a bond to one of its atoms is too low, by up to about half where that atom is much the lighter. The layer is held still too, so the stretch of a heavy atom's bond to one of its light atoms can be several times too low. The layer's copies are spectators, and whatever the equation names is added to them. Every structure has that same count, which stay whole on the slab but are arranged anew, and its energy is taken against the layer alone, as its own search arranged it, which needn't be the lowest way. What is added can squeeze the spectators into the rest of a small cell, which can cost more than on a wide face at this coverage. Only a metal atom that is added, bare or in a complex, may bond to spectators, and not if one of its ligands is their like. Any other bond to one counts as another species, and so as another step. Whether such a layer would form, or last at a process's temperature, isn't tested here.", "the_layer_alone_in_rev-vdW-DF2": {"copies_by_their_bonds": {"C to 1 Si; N to 1 Si (×2)": 1}}, "known_errors": ["Against 9 binding energies of H, O and small molecules on Ru, Rh and Ir, derived from measurements, the mean absolute error was 0.33 eV (29% of the mean size) in rev-vdW-DF2, 0.49 (43%) in r²SCAN+rVV10, 0.33 (29%) in optB88-vdW and 0.29 (25%) in RPBE. In rev-vdW-DF2, all of them were too strong. RPBE's error is mostly that of NH₃ and two alkanes, which it binds too weakly or not at all. In rev-vdW-DF2, 7 differences between them of over 0.2 eV (0.61 on average) were 25% off, and 100% had the right sign. So rev-vdW-DF2 missed our pass mark (0.2 eV and 25%, with differences under 50% off and 85% right in sign). Trends between faces are barely tested. No measured case had a halogen, a precursor or a large ligand, or was on Mo or a compound.", "In all 26 whole reactions that were checked against tabulated enthalpies (of metal halides, carbonyls and RuO₄), all four methods put the way from the gaseous precursor to the film too far uphill, by a mean 1.6 to 1.9 eV a molecule (47% to 57% of the mean size). Their spread doesn't show this error, and how it's shared among the steps is unknown.", "That check is of clean faces. Among spectators only two values were checked, water's binding among O on Ru and CO's barrier to burning among O on Rh (with 0.44 of a layer, against the measured 0.5), and the mean absolute error was 0.18 eV (20% of the mean size) in rev-vdW-DF2, 0.33 (37%) in r²SCAN+rVV10, 0.18 (21%) in optB88-vdW and 0.27 (30%) in RPBE. These are too few for a pass.", "A lower arrangement may exist. A fragment that is no step's reactant has seldom had such a start.", "Of 161 random states and tops on covered faces, a search twice as long from another seed found one lower by over 0.1 eV for 29 (18%), by 1.12 eV at most, and only a higher one for 25. It found one for 1 of the 2 that had none.", "In 14 random cases with no spin in the narrower cells, VASP's r²SCAN+rVV10 gave the saddles' heights over their two ends within 0.008 eV of this program's on average (1.0% of their mean size), and 0.04 eV at worst."], "search": "The learned potential PET-MAD relaxed 56 starts, and then 32 changes to the lowest. The starts brought the free molecule down onto the layer or into a hole in it, or took its poses from the clean face, so a lower form may lie behind a barrier. Some were set aside, as one of the slab's atoms left its site (4 starts). Another learned potential relaxed the lowest again. DFT relaxed 3 of the proposed structures.", "reaction": "Ni(iPr-dad)2(g) → Ni(iPr-dad)2*", "its_energy_eV": {"covered": {"rev-vdW-DF2": -1.11, "r²SCAN+rVV10": -1.6, "optB88-vdW": -1.43, "RPBE": 2.07, "range": "3.67 eV, 236% of their mean size (0.49 eV without RPBE)", "signs": "differ, but only by RPBE's"}, "clean": {"rev-vdW-DF2": -2.2, "r²SCAN+rVV10": -2.5, "optB88-vdW": -2.4, "RPBE": 0.35}}, "in_rev-vdW-DF2": {"bonded": "C to 1 Si; N to 1 Si", "bonded_on_the_clean_face": "Ni to 1 Si; N to 1 Si (×2); C to 1 Si", "bonds_to_the_slab_Å": {"C41–Si(s)": [2.03], "N43–Si(s)": [1.91]}, "own_bonds_Å": {"C2–C6": 1.54, "C6–C8": 1.53, "Ni1–N12": 1.98, "C6–N12": 1.47, "N12–C13": 1.32, "C13–C15": 1.41, "Ni1–N17": 1.9, "C15–N17": 1.33, "N17–C18": 1.47, "C18–C20": 1.53, "C18–C24": 1.53, "C28–C32": 1.53, "C32–C34": 1.53, "Ni1–N38": 1.91, "C32–N38": 1.48, "N38–C39": 1.29, "C39–C41": 1.47, "Ni1–N43": 2.18, "C41–N43": 1.5, "N43–C44": 1.52, "C44–C46": 1.52, "C44–C50": 1.53}, "bader_charge_e": -0.85, "bader_charges_e": {"Ni1": 0.81, "C2": 0.02, "C6": 0.35, "C8": 0.03, "N12": -1.06, "C13": 0.49, "C15": 0.48, "N17": -1.06, "C18": 0.34, "C20": 0.01, "C24": 0.01, "C28": 0.01, "C32": 0.34, "C34": 0.01, "N38": -1.12, "C39": 0.58, "C41": -0.23, "N43": -1.24, "C44": 0.28, "C46": 0.01, "C50": 0.01}, "work_function_eV": {"the_layer_alone": 3.88, "with_it": 3.15}, "moment_of_the_cell_μB": 0.75, "to_the_nearest_spectators_Å": ["H42–H(l) 2.06"], "structure_Å": "Ni1 0.00 0.00 3.36; C2 -1.94 0.03 7.01; H3 -2.82 0.54 7.43; H4 -1.32 -0.33 7.84; H5 -2.29 -0.85 6.45; C6 -1.14 0.99 6.11; H7 -1.83 1.44 5.38; C8 -0.54 2.12 6.95; H9 0.13 1.71 7.73; H10 -1.34 2.68 7.46; H11 0.04 2.82 6.33; N12 -0.12 0.28 5.31; C13 0.81 -0.39 5.97; H14 0.86 -0.42 7.06; C15 1.73 -1.09 5.17; H16 2.59 -1.60 5.60; N17 1.49 -1.07 3.86; C18 2.44 -1.78 2.99; H19 2.32 -1.32 1.99; C20 3.91 -1.65 3.40; H21 4.19 -0.61 3.59; H22 4.53 -2.02 2.57; H23 4.15 -2.26 4.28; C24 2.00 -3.24 2.88; H25 2.67 -3.79 2.20; H26 2.04 -3.73 3.87; H27 0.98 -3.30 2.50; C28 -2.66 -1.92 3.35; H29 -2.68 -2.21 2.29; H30 -1.66 -2.16 3.75; H31 -3.41 -2.51 3.89; C32 -2.95 -0.43 3.52; H33 -2.93 -0.21 4.60; C34 -4.34 -0.06 3.00; H35 -4.62 0.98 3.23; H36 -4.42 -0.20 1.91; H37 -5.09 -0.71 3.48; N38 -1.83 0.35 2.95; C39 -2.05 1.42 2.25; H40 -3.06 1.82 2.08; C41 -0.93 2.17 1.64; H42 -0.92 3.18 2.07; N43 0.40 1.51 1.84; C44 1.42 2.47 2.43; H45 1.73 3.16 1.62; C46 2.64 1.70 2.91; H47 3.49 2.39 3.05; H48 2.96 0.95 2.18; H49 2.43 1.21 3.87; C50 0.85 3.31 3.58; H51 0.21 2.69 4.22; H52 1.68 3.68 4.19; H53 0.28 4.19 3.24; Si(s) -1.51 2.67 -0.23; Si(s) 0.95 0.84 0.14; H(l) -1.82 5.02 2.28"}, "run_times": ["a search for a fragment's layers with the learned potential PET-MAD (276 atoms): 7,691 s on 16 vCPUs (AMD EPYC).", "anneals by molecular dynamics, and relaxations with a learned potential, and not DFT (146 atoms): 81 s on one shared H100.", "relaxations with a learned potential, and not DFT, 2 runs (146 to 199 atoms): 2 to 3 s each on one shared H100.", "rev-vdW-DF2 relaxation of a slab in our DFT code, 8 runs (146 to 199 atoms): 213 to 3,470 s each on 16 vCPUs (AMD EPYC, Intel Xeon).", "rev-vdW-DF2 single point on a slab in our DFT code, with a search for lower electronic states, 3 runs (146 atoms): 318 to 1,489 s each on 16 vCPUs (AMD EPYC, Intel Xeon).", "a search for a fragment's poses with the learned potential PET-MAD (173 atoms): 2,710 s on 16 vCPUs (Intel Xeon).", "a search for a fragment's poses among spectators with the learned potential PET-MAD (199 atoms): 1,511 s on 16 vCPUs (Intel Xeon).", "r²SCAN+rVV10 single point on a slab in our DFT code, with a search for lower electronic states (146 atoms): 736 s on 16 vCPUs (Intel Xeon).", "optB88-vdW single point on a slab in our DFT code, with a search for lower electronic states (146 atoms): 228 s on 16 vCPUs (Intel Xeon).", "RPBE single point on a slab in our DFT code, with a search for lower electronic states (146 atoms): 109 s on 16 vCPUs (AMD EPYC).", "rev-vdW-DF2 single point on a slab in our DFT code, with a search for lower electronic states (199 atoms): 1,136 s on 32 vCPUs (Intel Xeon).", "rev-vdW-DF2 force constants of an adsorbate by finite differences in our DFT code, 9 runs (199 atoms): 2,020 to 6,670 s each on 16 vCPUs (AMD EPYC, Intel Xeon).", "r²SCAN+rVV10 single point on a slab in our DFT code, with a search for lower electronic states (199 atoms): 825 s on 32 vCPUs (AMD EPYC).", "optB88-vdW single point on a slab in our DFT code, with a search for lower electronic states (199 atoms): 412 s on 32 vCPUs (AMD EPYC).", "RPBE single point on a slab in our DFT code, with a search for lower electronic states (199 atoms): 652 s on 32 vCPUs (AMD EPYC)."]}